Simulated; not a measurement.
{"pair": "Ni–Pd", "atomic_numbers": [28, 46], "series": ["Short-range repulsion between Ni and another atom", "Short-range repulsion between Pd and another atom"], "about": "The energy of two neutral atoms as they're pushed together, over that of the separate atoms in the same method. It sets how an ion scatters and slows in plasma etching, sputtering and implantation. Each value is that of the lowest electronic state found with the nuclei at rest. A real collision can be too fast to stay in that state, and can eject electrons, and in a solid the neighbours change the last few eV.", "method": "All-electron calculations in PySCF, spin-unrestricted, with scalar relativity (spin-free X2C), Gaussian nuclei, density fitting and no spin–orbit coupling. The basis is Dyall's uncontracted all-electron triple-zeta one, to which we added even-tempered diffuse functions, and d and f functions in its gaps. It has no counterpoise correction. Of the functionals, r²SCAN is the main one, and only ωB97M-V has a term for dispersion.", "search": "At each distance r²SCAN searched the spins and the numbers of filled σ, π, δ and φ orbitals, in the like double-zeta basis, with real orbitals and the symmetry C2v. It moved one electron at a time, tried the neighbouring distances' configurations and orbitals, and tried opposite spins on the two atoms. The other methods ranked up to twelve of its configurations within 2 eV of its lowest, in that basis. Its own lowest few and each of theirs were then run in the triple-zeta basis, where each method gives its lowest. They all start from r²SCAN's orbitals, so they can miss a state that it puts higher or lacks, as where Hartree–Fock would part the two spins further, or slide into another of the same symmetry. No solution's stability was tested, so one may be a saddle point, and too high. For each free atom, up to eight within 2 eV were run in every method. A d-block atom was also run from every high-spin filling of its s and d orbitals, and of their hybrids. Under about 100 eV, Hartree–Fock then made a like search of its own for the pair, and gives the lower of its two results. MP2 and CCSD(T) weren't run on that search's states.", "correlated_methods": "CCSD(T) is unrestricted MP2 in the triple-zeta basis, plus the difference between CCSD(T) and MP2 in the double-zeta one, without its highest empty orbitals. For the pair it's the lowest over the configurations that are lowest in r²SCAN, ωB97M-V or MP2. A run with an amplitude over 0.6 has broken down, and isn't counted, for the pair or for an atom. CCSD(T) also needs the same Hartree–Fock determinant in both bases. So under 100 eV it isn't given where a jump in the difference between their MP2 correlation energies suggests otherwise, as at about 0.2% of points. MP2 and CCSD(T) correlate the outer 36 of the 74 electrons, and are given only at distances where a gap still lies between those and the rest. In MP2 tests of four heavy pairs that freeze shallow shells, that raised the repulsion by up to 4% at 20 to 110 eV, and by up to 16% at a few eV.", "formulas": "ZBL, Kr–C and Molière aren't calculations of this pair. They're the general screened Coulomb formulas that simulators of sputtering and implantation use, with the last two on Firsov's screening length, as in SDTrimSP's manual (Mutzke et al., report IPP 2019-02).", "numerical_checks": "A sample of 89 pairs was searched again, about twice as widely. Atoms with open d shells are the hardest to search, and there is one such atom in 39 of those pairs, and two in 14. Of the sample's 1845 distances, the second search was over 0.05 eV lower at 5 (at worst by 0.08 eV, for Mg–La at 2.2 Å, or 4% of its energy of 2.11 eV), and the first at 4 (at worst by 0.12 eV, for Br–Zr at 2 Å, or 7.1% of its energy of -1.67 eV). At 24 test geometries of 12 pairs, a much finer grid, exact integrals on the same density, and dropping fewer nearly dependent functions each moved r²SCAN's repulsion by at most 0.004 eV, and at most 0.7%.", "lab_check": "This sort of pair hasn't been checked against measurements, which we have only for pairs of noble gases. Pairs of noble gases missed our check against 26 curves of 14 pairs, which were fitted to the scattering of fast beams between 1954 and 1974, and mostly come from one review (Leonas, Sov. Phys. Usp. 15, 266 (1973)). At the middles of those curves, from 0.4 to 78 eV, r²SCAN's closest approach is off by a mean 5.4% (the mark was 5%, the signed mean is +3.7% and the worst 13%), CCSD(T)'s by 5.4% and the ZBL formula's by 9.7%. In its changes between pairs, of a mean 0.61 Å, r²SCAN is off by 21% (the mark was a third), with the right sign in 219 of the 222 over 0.1 Å.", "doubts": ["Some of these results are doubtful; see the notes after them."], "free_atoms_in_r²SCAN": {"Ni": {"spin": 2, "highest_filled_level_eV": -5.01}, "Pd": {"spin": 0, "highest_filled_level_eV": -4.03, "spin_in_other_methods": {"Hartree–Fock": 2}}}, "energies_eV": [{"distance_Å": 0.3, "r²SCAN": 8174.6, "LDA": 8155.7, "PBE0": 8170.0, "ωB97M-V": 8175.0, "Hartree–Fock": 8180.1, "MP2": 8179.5, "CCSD(T)": 8178.5, "ZBL": 8310.2, "Kr–C": 8083.7, "Molière": 8468.8}, {"distance_Å": 0.35, "r²SCAN": 5491.0, "LDA": 5475.7, "PBE0": 5487.7, "ωB97M-V": 5491.5, "Hartree–Fock": 5495.7, "MP2": 5495.2, "CCSD(T)": 5494.0, "ZBL": 5596.6, "Kr–C": 5454.5, "Molière": 5962.0}, {"distance_Å": 0.4, "r²SCAN": 3806.8, "LDA": 3793.8, "PBE0": 3804.1, "ωB97M-V": 3807.5, "Hartree–Fock": 3810.6, "MP2": 3810.8, "CCSD(T)": 3809.3, "ZBL": 3899.3, "Kr–C": 3797.9, "Molière": 4331.4}, {"distance_Å": 0.45, "r²SCAN": 2729.6, "LDA": 2718.6, "PBE0": 2727.6, "ωB97M-V": 2730.8, "Hartree–Fock": 2734.2, "MP2": 2733.3, "CCSD(T)": 2732.2, "ZBL": 2791.7, "Kr–C": 2712.2, "Molière": 3218.5}, {"distance_Å": 0.5, "r²SCAN": 2000.4, "LDA": 1991.7, "PBE0": 1999.5, "ωB97M-V": 2002.4, "Hartree–Fock": 2006.2, "MP2": 2004.2, "CCSD(T)": 2003.7, "ZBL": 2043.7, "Kr–C": 1978.0, "Molière": 2431.6}, {"distance_Å": 0.6, "r²SCAN": 1044.6, "LDA": 1038.7, "PBE0": 1043.8, "ωB97M-V": 1046.0, "Hartree–Fock": 1046.6, "MP2": 1046.2, "CCSD(T)": 1045.4, "ZBL": 1153.7, "Kr–C": 1106.7, "Molière": 1437.5}, {"distance_Å": 0.7, "r²SCAN": 571.3, "LDA": 567.2, "PBE0": 571.1, "ωB97M-V": 572.8, "Hartree–Fock": 573.3, "MP2": 572.4, "CCSD(T)": 571.8, "ZBL": 686.3, "Kr–C": 652.5, "Molière": 877.6}, {"distance_Å": 0.8, "r²SCAN": 332.0, "LDA": 328.7, "PBE0": 332.1, "ωB97M-V": 333.5, "Hartree–Fock": 334.8, "MP2": 332.5, "CCSD(T)": 332.5, "ZBL": 424.5, "Kr–C": 400.0, "Molière": 547.7}, {"distance_Å": 0.9, "r²SCAN": 201.5, "LDA": 198.6, "PBE0": 201.9, "ωB97M-V": 203.1, "Hartree–Fock": 205.7, "MP2": 201.4, "CCSD(T)": 202.2, "ZBL": 270.6, "Kr–C": 252.4, "Molière": 347.5}, {"distance_Å": 1.0, "r²SCAN": 124.6, "LDA": 121.9, "PBE0": 125.3, "ωB97M-V": 126.4, "Hartree–Fock": 130.3, "MP2": 123.8, "CCSD(T)": 125.4, "ZBL": 176.8, "Kr–C": 162.8, "Molière": 223.2}, {"distance_Å": 1.1, "r²SCAN": 77.19, "LDA": 74.68, "PBE0": 78.0, "ωB97M-V": 78.95, "Hartree–Fock": 82.91, "MP2": 77.53, "CCSD(T)": 78.35, "ZBL": 118.1, "Kr–C": 106.8, "Molière": 144.9}, {"distance_Å": 1.2, "r²SCAN": 47.46, "LDA": 45.18, "PBE0": 48.36, "ωB97M-V": 49.22, "Hartree–Fock": 53.95, "MP2": 47.34, "CCSD(T)": 48.49, "ZBL": 80.35, "Kr–C": 70.96, "Molière": 94.81}, {"distance_Å": 1.3, "r²SCAN": 28.76, "LDA": 26.71, "PBE0": 29.7, "ωB97M-V": 30.5, "Hartree–Fock": 35.52, "MP2": 28.1, "CCSD(T)": 29.45, "ZBL": 55.62, "Kr–C": 47.63, "Molière": 62.48}, {"distance_Å": 1.4, "r²SCAN": 17.02, "LDA": 15.15, "PBE0": 17.97, "ωB97M-V": 18.7, "Hartree–Fock": 23.27, "MP2": 16.81, "CCSD(T)": 17.64, "ZBL": 39.12, "Kr–C": 32.22, "Molière": 41.42}, {"distance_Å": 1.5, "r²SCAN": 9.506, "LDA": 7.919, "PBE0": 10.4, "ωB97M-V": 11.21, "Hartree–Fock": 14.96, "MP2": 10.09, "CCSD(T)": 10.23, "ZBL": 27.91, "Kr–C": 21.94, "Molière": 27.6}, {"distance_Å": 1.6, "r²SCAN": 4.686, "LDA": 3.258, "PBE0": 5.534, "ωB97M-V": 6.281, "Hartree–Fock": 9.505, "MP2": 6.734, "CCSD(T)": 5.46, "ZBL": 20.18, "Kr–C": 15.03, "Molière": 18.47}, {"distance_Å": 1.8, "r²SCAN": -0.181, "LDA": -1.312, "PBE0": 0.626, "ωB97M-V": 1.256, "Hartree–Fock": 3.514, "MP2": 2.004, "CCSD(T)": 0.572, "ZBL": 10.92, "Kr–C": 7.137, "Molière": 8.367}, {"distance_Å": 2.0, "r²SCAN": -1.912, "LDA": -2.773, "PBE0": -1.139, "ωB97M-V": -0.665, "Hartree–Fock": 0.996, "ZBL": 6.152, "Kr–C": 3.436, "Molière": 3.838}], "closest_approach": {"about": "The turning point of a head-on collision with that energy in the centre-of-mass frame, by interpolating each method's energies.", "values": [{"energy_eV": 1, "distance_Å": {"r²SCAN": 1.729, "LDA": 1.673, "PBE0": 1.775, "ωB97M-V": 1.817, "Hartree–Fock": 1.999, "MP2": 1.856, "CCSD(T)": 1.771, "ZBL": 2.704, "Kr–C": 2.344, "Molière": 2.351}, "formulas'_errors_in_%_of_r²SCAN's_distance": {"ZBL": 56.4, "Kr–C": 35.6, "Molière": 36.0}, "of_the_methods_but_Hartree–Fock": {"spread_in_%_of_r²SCAN's_distance": 10.6, "against_ZBL": "all stop the atoms closer together"}}, {"energy_eV": 3, "distance_Å": {"r²SCAN": 1.65, "LDA": 1.607, "PBE0": 1.679, "ωB97M-V": 1.708, "Hartree–Fock": 1.828, "MP2": 1.749, "CCSD(T)": 1.676, "ZBL": 2.267, "Kr–C": 2.037, "Molière": 2.064}, "formulas'_errors_in_%_of_r²SCAN's_distance": {"ZBL": 37.4, "Kr–C": 23.5, "Molière": 25.1}, "of_the_methods_but_Hartree–Fock": {"spread_in_%_of_r²SCAN's_distance": 8.6, "against_ZBL": "all stop the atoms closer together"}}, {"energy_eV": 10, "distance_Å": {"r²SCAN": 1.492, "LDA": 1.466, "PBE0": 1.507, "ωB97M-V": 1.521, "Hartree–Fock": 1.589, "MP2": 1.502, "CCSD(T)": 1.504, "ZBL": 1.83, "Kr–C": 1.709, "Molière": 1.755}, "formulas'_errors_in_%_of_r²SCAN's_distance": {"ZBL": 22.7, "Kr–C": 14.5, "Molière": 17.6}, "of_the_methods_but_Hartree–Fock": {"spread_in_%_of_r²SCAN's_distance": 3.7, "against_ZBL": "all stop the atoms closer together"}}, {"energy_eV": 30, "distance_Å": {"r²SCAN": 1.292, "LDA": 1.278, "PBE0": 1.298, "ωB97M-V": 1.303, "Hartree–Fock": 1.34, "MP2": 1.287, "CCSD(T)": 1.296, "ZBL": 1.478, "Kr–C": 1.418, "Molière": 1.479}, "formulas'_errors_in_%_of_r²SCAN's_distance": {"ZBL": 14.4, "Kr–C": 9.8, "Molière": 14.5}, "of_the_methods_but_Hartree–Fock": {"spread_in_%_of_r²SCAN's_distance": 1.9, "against_ZBL": "all stop the atoms closer together"}}, {"energy_eV": 100, "distance_Å": {"r²SCAN": 1.046, "LDA": 1.041, "PBE0": 1.048, "ωB97M-V": 1.05, "Hartree–Fock": 1.058, "MP2": 1.046, "CCSD(T)": 1.048, "ZBL": 1.143, "Kr–C": 1.116, "Molière": 1.187}, "formulas'_errors_in_%_of_r²SCAN's_distance": {"ZBL": 9.2, "Kr–C": 6.7, "Molière": 13.5}, "of_the_methods_but_Hartree–Fock": {"spread_in_%_of_r²SCAN's_distance": 0.9, "against_ZBL": "all stop the atoms closer together"}}, {"energy_eV": 300, "distance_Å": {"r²SCAN": 0.82, "LDA": 0.818, "PBE0": 0.82, "ωB97M-V": 0.821, "Hartree–Fock": 0.822, "MP2": 0.82, "CCSD(T)": 0.82, "ZBL": 0.877, "Kr–C": 0.862, "Molière": 0.933}, "formulas'_errors_in_%_of_r²SCAN's_distance": {"ZBL": 6.9, "Kr–C": 5.1, "Molière": 13.8}, "of_the_methods_but_Hartree–Fock": {"spread_in_%_of_r²SCAN's_distance": 0.4, "against_ZBL": "all stop the atoms closer together"}}, {"energy_eV": 1000, "distance_Å": {"r²SCAN": 0.607, "LDA": 0.606, "PBE0": 0.607, "ωB97M-V": 0.607, "Hartree–Fock": 0.607, "MP2": 0.607, "CCSD(T)": 0.607, "ZBL": 0.627, "Kr–C": 0.619, "Molière": 0.673}, "formulas'_errors_in_%_of_r²SCAN's_distance": {"ZBL": 3.2, "Kr–C": 1.9, "Molière": 10.9}, "of_the_methods_but_Hartree–Fock": {"spread_in_%_of_r²SCAN's_distance": 0.2, "against_ZBL": "all stop the atoms closer together"}}, {"energy_eV": 3000, "distance_Å": {"r²SCAN": 0.4354, "LDA": 0.4348, "PBE0": 0.4353, "ωB97M-V": 0.4355, "Hartree–Fock": 0.4356, "MP2": 0.4356, "CCSD(T)": 0.4355, "ZBL": 0.4389, "Kr–C": 0.4347, "Molière": 0.4623}, "formulas'_errors_in_%_of_r²SCAN's_distance": {"ZBL": 0.8, "Kr–C": -0.2, "Molière": 6.2}, "of_the_methods_but_Hartree–Fock": {"spread_in_%_of_r²SCAN's_distance": 0.2, "against_ZBL": "all stop the atoms closer together"}}]}, "momentum_transfer_cross_section": {"about": "The classical scattering integral of 1 − cos θ over the impact area, at that energy in the centre-of-mass frame, by our own quadrature. A calculated curve counts only where it's positive, so the pair's attraction is left out. The nuclear stopping is the energy that the moving atom loses to one at rest, integrated over the impact area, and so is that area times half its loss in a head-on collision. It's for the elements' mean masses, and leaves out electronic stopping.", "values": [{"energy_eV": 100, "area_Å²": {"r²SCAN": 3.96, "LDA": 3.91, "PBE0": 3.98, "ωB97M-V": 3.99, "MP2": 3.93, "CCSD(T)": 3.98, "ZBL": 4.79, "Kr–C": 4.54, "Molière": 5.06}, "formulas'_errors_in_%_of_r²SCAN's_area": {"ZBL": 20.9, "Kr–C": 14.6, "Molière": 27.8}, "nuclear_stopping": {"Ni on Pd": {"energy_in_the_laboratory_eV": 155, "eV_Å²": {"r²SCAN": 282.0, "ZBL": 341.0}}, "Pd on Ni": {"energy_in_the_laboratory_eV": 281, "eV_Å²": {"r²SCAN": 511.0, "ZBL": 617.0}}}}, {"energy_eV": 300, "area_Å²": {"r²SCAN": 2.51, "LDA": 2.5, "PBE0": 2.52, "ωB97M-V": 2.52, "MP2": 2.51, "CCSD(T)": 2.52, "ZBL": 2.89, "Kr–C": 2.79, "Molière": 3.23}, "formulas'_errors_in_%_of_r²SCAN's_area": {"ZBL": 15.0, "Kr–C": 11.0, "Molière": 28.5}, "nuclear_stopping": {"Ni on Pd": {"energy_in_the_laboratory_eV": 465, "eV_Å²": {"r²SCAN": 536.0, "ZBL": 617.0}}, "Pd on Ni": {"energy_in_the_laboratory_eV": 844, "eV_Å²": {"r²SCAN": 972.0, "ZBL": 1120.0}}}}, {"energy_eV": 1000, "area_Å²": {"r²SCAN": 1.4, "LDA": 1.4, "PBE0": 1.4, "ωB97M-V": 1.4, "MP2": 1.4, "CCSD(T)": 1.4, "ZBL": 1.54, "Kr–C": 1.5, "Molière": 1.77}, "formulas'_errors_in_%_of_r²SCAN's_area": {"ZBL": 9.7, "Kr–C": 6.7, "Molière": 26.6}, "nuclear_stopping": {"Ni on Pd": {"energy_in_the_laboratory_eV": 1552, "eV_Å²": {"r²SCAN": 996.0, "ZBL": 1090.0}}, "Pd on Ni": {"energy_in_the_laboratory_eV": 2813, "eV_Å²": {"r²SCAN": 1810.0, "ZBL": 1980.0}}}}, {"energy_eV": 3000, "area_Å²": {"r²SCAN": 0.768, "LDA": 0.767, "PBE0": 0.768, "ωB97M-V": 0.769, "MP2": 0.769, "CCSD(T)": 0.769, "ZBL": 0.788, "Kr–C": 0.771, "Molière": 0.898}, "formulas'_errors_in_%_of_r²SCAN's_area": {"ZBL": 2.5, "Kr–C": 0.3, "Molière": 16.8}, "nuclear_stopping": {"Ni on Pd": {"energy_in_the_laboratory_eV": 4655, "eV_Å²": {"r²SCAN": 1640.0, "ZBL": 1680.0}}, "Pd on Ni": {"energy_in_the_laboratory_eV": 8439, "eV_Å²": {"r²SCAN": 2970.0, "ZBL": 3050.0}}}}]}, "electronic_states": {"about": "In r²SCAN. The screening is the energy as a share of the bare nuclei's repulsion. The spin is the excess of electrons with one spin over those with the other, or 2S. Where S² is well over S(S + 1), the determinant mixes several spin states, and its spin needn't be the true ground state's. Other methods' spins are given where their lowest configuration's differs. A dipole is positive if the second atom's end is. The next configuration's energy is over the lowest's, and is given only where one that was run lies within 1 eV. It has to differ in its numbers of σ, π, δ or φ electrons, or of doubly filled orbitals.", "values": [{"distance_Å": 0.3, "screening": 0.132, "electrons": "30 σ, 32 π, 12 δ", "spin": 0, "S²": 0.0, "highest_filled_level_eV": -5.26, "dipole_D": 0.3, "next_configuration_eV": 0.58, "starts_tried": 5}, {"distance_Å": 0.35, "screening": 0.104, "electrons": "30 σ, 32 π, 12 δ", "spin": 0, "S²": 0.0, "highest_filled_level_eV": -5.61, "dipole_D": 1.33, "starts_tried": 5}, {"distance_Å": 0.4, "screening": 0.0821, "electrons": "30 σ, 32 π, 12 δ", "spin": 0, "S²": 0.0, "highest_filled_level_eV": -5.56, "dipole_D": 1.87, "next_configuration_eV": 0.73, "starts_tried": 7}, {"distance_Å": 0.45, "screening": 0.0662, "electrons": "30 σ, 32 π, 12 δ", "spin": 0, "S²": 0.0, "highest_filled_level_eV": -5.11, "dipole_D": 2.45, "next_configuration_eV": 0.56, "starts_tried": 12}, {"distance_Å": 0.5, "screening": 0.0539, "electrons": "30 σ, 32 π, 12 δ", "spin": 0, "S²": 0.95, "highest_filled_level_eV": -4.99, "dipole_D": 1.19, "starts_tried": 17}, {"distance_Å": 0.6, "screening": 0.0338, "electrons": "30 σ, 32 π, 12 δ", "spin": 0, "S²": 0.0, "highest_filled_level_eV": -4.67, "dipole_D": 2.76, "spin_in_other_methods": {"Hartree–Fock": 2}, "next_configuration_eV": 0.27, "starts_tried": 15}, {"distance_Å": 0.7, "screening": 0.0216, "electrons": "30 σ, 32 π, 12 δ", "spin": 0, "S²": 0.0, "highest_filled_level_eV": -4.71, "dipole_D": 2.77, "spin_in_other_methods": {"Hartree–Fock": 2}, "next_configuration_eV": 0.29, "starts_tried": 14}, {"distance_Å": 0.8, "screening": 0.0143, "electrons": "30 σ, 32 π, 12 δ", "spin": 0, "S²": 0.0, "highest_filled_level_eV": -4.78, "dipole_D": 2.66, "spin_in_other_methods": {"Hartree–Fock": 2}, "next_configuration_eV": 0.28, "starts_tried": 15}, {"distance_Å": 0.9, "screening": 0.00978, "electrons": "30 σ, 32 π, 12 δ", "spin": 0, "S²": 0.0, "highest_filled_level_eV": -4.7, "dipole_D": 2.59, "spin_in_other_methods": {"Hartree–Fock": 2}, "next_configuration_eV": 0.3, "starts_tried": 15}, {"distance_Å": 1.0, "screening": 0.00672, "electrons": "30 σ, 32 π, 12 δ", "spin": 0, "S²": 0.0, "highest_filled_level_eV": -4.46, "dipole_D": 2.46, "spin_in_other_methods": {"Hartree–Fock": 2}, "next_configuration_eV": 0.35, "starts_tried": 14}, {"distance_Å": 1.1, "screening": 0.00458, "electrons": "30 σ, 32 π, 12 δ", "spin": 0, "S²": 0.3, "highest_filled_level_eV": -4.26, "dipole_D": 1.96, "spin_in_other_methods": {"MP2": 2}, "next_configuration_eV": 0.35, "starts_tried": 15}, {"distance_Å": 1.2, "screening": 0.00307, "electrons": "30 σ, 32 π, 12 δ", "spin": 0, "S²": 0.21, "highest_filled_level_eV": -3.94, "dipole_D": 1.68, "next_configuration_eV": 0.33, "starts_tried": 17}, {"distance_Å": 1.3, "screening": 0.00202, "electrons": "30 σ, 32 π, 12 δ", "spin": 0, "S²": 0.0, "highest_filled_level_eV": -3.75, "dipole_D": 1.43, "next_configuration_eV": 0.28, "starts_tried": 20}, {"distance_Å": 1.4, "screening": 0.00128, "electrons": "30 σ, 32 π, 12 δ", "spin": 0, "S²": 0.0, "highest_filled_level_eV": -3.85, "dipole_D": 1.09, "spin_in_other_methods": {"Hartree–Fock": 2}, "next_configuration_eV": 0.1, "starts_tried": 19}, {"distance_Å": 1.5, "screening": 0.000769, "electrons": "31 σ, 31 π, 12 δ", "spin": 2, "S²": 2.02, "highest_filled_level_eV": -3.96, "dipole_D": 0.45, "spin_in_other_methods": {"MP2": 0, "CCSD(T)": 0}, "next_configuration_eV": 0.17, "starts_tried": 20}, {"distance_Å": 1.6, "screening": 0.000404, "electrons": "31 σ, 31 π, 12 δ", "spin": 2, "S²": 2.01, "highest_filled_level_eV": -4.17, "dipole_D": 0.46, "next_configuration_eV": 0.29, "starts_tried": 18}, {"distance_Å": 1.8, "screening": -1.76e-05, "electrons": "31 σ, 31 π, 12 δ", "spin": 2, "S²": 2.01, "highest_filled_level_eV": -4.76, "dipole_D": 0.37, "next_configuration_eV": 0.12, "starts_tried": 19}, {"distance_Å": 2.0, "screening": -0.000206, "electrons": "31 σ, 31 π, 12 δ", "spin": 2, "S²": 2.01, "highest_filled_level_eV": -4.94, "dipole_D": 0.27, "spin_in_other_methods": {"MP2": 0}, "next_configuration_eV": 0.08, "starts_tried": 20}]}, "convergence_with_the_basis": [{"distance_Å": 0.45, "r²SCAN_eV": {"double_zeta": 2773.9, "triple_zeta": 2729.6, "quadruple_zeta": 2722.7}, "triple_over_quadruple_in_%": 0.3}, {"distance_Å": 0.8, "r²SCAN_eV": {"double_zeta": 337.6, "triple_zeta": 332.0, "quadruple_zeta": 331.1}, "triple_over_quadruple_in_%": 0.3}, {"distance_Å": 1.3, "r²SCAN_eV": {"double_zeta": 29.35, "triple_zeta": 28.76, "quadruple_zeta": 28.7}, "triple_over_quadruple_in_%": 0.2}, {"distance_Å": 1.6, "r²SCAN_eV": {"double_zeta": 4.834, "triple_zeta": 4.686, "quadruple_zeta": 4.678}, "triple_over_quadruple_in_%": 0.2}], "against_VASP": {"about": "How close VASP's PAW files can come. These are other runs than those above: r²SCAN without spin and with Fermi smearing of 0.3 eV, for the pair and its atoms, so that both codes treat spin and occupations alike. The values are free energies. VASP had its PBE-made files, a cubic box of 11 Å and the stated cutoff. Its error is against PySCF with all electrons, and includes those of its frozen cores, its overlapping spheres, its cutoff and its box, and that of PySCF's basis. The box's reached 3.5% in tests with Cs, at 3 eV. VASP's error is given as a percentage only where the all-electron repulsion is over 3 eV. A null is a run that didn't converge or finish, as VASP's may not where its spheres overlap far.", "values": [{"distance_Å": 1.0, "all_electrons_eV": 124.3, "VASP_eV": {"Ni and Pd at 400 eV": 22.66, "Ni_pv and Pd_pv at 400 eV": 109.4, "Ni_sv_GW and Pd_sv_GW at 900 eV": 150.4}, "error_in_%": {"Ni and Pd at 400 eV": -81.8, "Ni_pv and Pd_pv at 400 eV": -12.0, "Ni_sv_GW and Pd_sv_GW at 900 eV": 21.0}}, {"distance_Å": 1.1, "all_electrons_eV": 76.88, "VASP_eV": {"Ni and Pd at 400 eV": 15.3, "Ni_pv and Pd_pv at 400 eV": 64.71, "Ni_sv_GW and Pd_sv_GW at 900 eV": 86.41}, "error_in_%": {"Ni and Pd at 400 eV": -80.1, "Ni_pv and Pd_pv at 400 eV": -15.8, "Ni_sv_GW and Pd_sv_GW at 900 eV": 12.4}}, {"distance_Å": 1.2, "all_electrons_eV": 47.13, "VASP_eV": {"Ni and Pd at 400 eV": 12.4, "Ni_pv and Pd_pv at 400 eV": 40.45, "Ni_sv_GW and Pd_sv_GW at 900 eV": 50.84}, "error_in_%": {"Ni and Pd at 400 eV": -73.7, "Ni_pv and Pd_pv at 400 eV": -14.2, "Ni_sv_GW and Pd_sv_GW at 900 eV": 7.9}}, {"distance_Å": 1.3, "all_electrons_eV": 28.44, "VASP_eV": {"Ni and Pd at 400 eV": 10.43, "Ni_pv and Pd_pv at 400 eV": 26.22, "Ni_sv_GW and Pd_sv_GW at 900 eV": 29.92}, "error_in_%": {"Ni and Pd at 400 eV": -63.3, "Ni_pv and Pd_pv at 400 eV": -7.8, "Ni_sv_GW and Pd_sv_GW at 900 eV": 5.2}}, {"distance_Å": 1.4, "all_electrons_eV": 16.69, "VASP_eV": {"Ni and Pd at 400 eV": 8.223, "Ni_pv and Pd_pv at 400 eV": 16.91, "Ni_sv_GW and Pd_sv_GW at 900 eV": 17.26}, "error_in_%": {"Ni and Pd at 400 eV": -50.7, "Ni_pv and Pd_pv at 400 eV": 1.3, "Ni_sv_GW and Pd_sv_GW at 900 eV": 3.4}}, {"distance_Å": 1.5, "all_electrons_eV": 9.282, "VASP_eV": {"Ni and Pd at 400 eV": 5.755, "Ni_pv and Pd_pv at 400 eV": 10.24, "Ni_sv_GW and Pd_sv_GW at 900 eV": 9.523}, "error_in_%": {"Ni and Pd at 400 eV": -38.0, "Ni_pv and Pd_pv at 400 eV": 10.3, "Ni_sv_GW and Pd_sv_GW at 900 eV": 2.6}}, {"distance_Å": 1.6, "all_electrons_eV": 4.605, "VASP_eV": {"Ni and Pd at 400 eV": 3.326, "Ni_pv and Pd_pv at 400 eV": 5.39, "Ni_sv_GW and Pd_sv_GW at 900 eV": 4.729}, "error_in_%": {"Ni and Pd at 400 eV": -27.8, "Ni_pv and Pd_pv at 400 eV": 17.0, "Ni_sv_GW and Pd_sv_GW at 900 eV": 2.7}}, {"distance_Å": 1.8, "all_electrons_eV": -0.144, "VASP_eV": {"Ni and Pd at 400 eV": -0.285, "Ni_pv and Pd_pv at 400 eV": 0.041, "Ni_sv_GW and Pd_sv_GW at 900 eV": -0.098}}, {"distance_Å": 2.0, "all_electrons_eV": -1.834, "VASP_eV": {"Ni and Pd at 400 eV": -1.858, "Ni_pv and Pd_pv at 400 eV": -1.807, "Ni_sv_GW and Pd_sv_GW at 900 eV": -1.811}}, {"distance_Å": 2.2, "all_electrons_eV": -2.246, "VASP_eV": {"Ni and Pd at 400 eV": -2.254, "Ni_pv and Pd_pv at 400 eV": -2.242, "Ni_sv_GW and Pd_sv_GW at 900 eV": -2.228}}]}, "notes_on_the_results": {"doubts": ["The free Ni atom was run several times, for different pairs, and ended in determinants within 0.001 eV of each other, which differ in how its open shell is filled. Their highest filled levels run from -5.02 to -4.99 eV, so that level is unsure by 0.6%.", "CCSD(T) isn't given at 2 Å, where it probably missed its lowest state."]}, "run_times": ["a free atom's levels in PySCF, in r²SCAN and then Hartree–Fock, to choose its frozen core, 2 runs (1 atoms): 4 to 14 s each on 16 vCPUs (AMD EPYC).", "all-electron runs of a free atom in PySCF: a search of its configurations in r²SCAN, and then LDA, PBE0, ωB97M-V, Hartree–Fock, MP2 and CCSD(T), 2 runs (1 atoms): 96 to 123 s each on 16 vCPUs (AMD EPYC).", "all-electron runs of the pair at each distance in PySCF: a search of its configurations in r²SCAN, and then LDA, PBE0, ωB97M-V, Hartree–Fock, MP2 and CCSD(T) (2 atoms): 6,857 s on 32 vCPUs (AMD EPYC).", "a search of the pair's configurations, in all-electron Hartree–Fock in PySCF (2 atoms): 2,785 s on 16 vCPUs (AMD EPYC).", "all-electron runs of a free atom in PySCF, from each high-spin filling of its s and d orbitals: r²SCAN, LDA, PBE0, ωB97M-V, Hartree–Fock, MP2 and CCSD(T), 2 runs (1 atoms): 70 to 142 s each on 16 vCPUs (AMD EPYC).", "all-electron r²SCAN single points without spin in PySCF, of the pair and its atoms (2 atoms): 235 s on 16 vCPUs (Intel Xeon)."]}